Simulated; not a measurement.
{"formula": "HfCu2Al5", "space_group": "I4/mmm", "property": "optical response and colour of a metal", "method": {"name": "r²SCAN", "program": "dft", "known_error": "In our tests on 21 metals, its reflectance near 633 nm missed the measured one by 4 percentage points in the median, but by 19 to 28 in copper, TiN and AuAl₂, and in an earlier test by 38 in VN."}, "notes": ["The spectrum is that of independent particles, without local fields or spin–orbit coupling. The free electrons' damping isn't calculated, but taken as 0.1 eV. The transitions between bands are smeared by 0.1 eV, and their lifetimes, which would smooth peaks and dips, are left out.", "A reflectance is a flat surface's at normal incidence, and the colour is that of its mirror reflection in daylight. They and ε are means over polarisations. The film is free-standing and has that mean ε, and the sunlight is AM1.5G. The sphere is far smaller than the wavelength, and a value for a range is a mean over photon energy. The dip is the lowest clear local minimum from 390 to 750 nm, and its place is only rough.", "r²SCAN puts the filled d bands of Cu too high, so any transitions from them begin too low, in a true metal by some tenths of an eV.", "The lowest plasmon is taken as the first energy at which ε₁ rises through zero with an ε₂ under 2, or under 5 if that zero is sharp. The strongest peak of energy loss can lie far higher. Over 8 eV ε₁ often grazes zero, so the plasmon can be many eV wide, and another zero could have counted. Its energy hasn't been tested against measurement."], "values": {"unscreened_plasma_energy_of_free_electrons_eV": 5.5, "least_unscreened_plasma_energy_over_polarisations_eV": 3.89, "polarisation_of_plasmon_and_onset": "across c", "lowest_plasmon_eV": 16.83, "interband_onset_eV": null, "reflectance_percent": {"450 nm": 55, "550 nm": 59, "633 nm": 56, "650 nm": 55}, "permittivity_at_633_nm": {"ε1": 4.1, "ε2": 28}, "dip_in_reflectance": {"wavelength_nm": 470, "reflectance_percent": 54}, "interband_ε2": {"0.5 eV": 52, "0.75 eV": 25, "1 eV": 34, "1.25 eV": 33, "1.5 eV": 29, "2 eV": 28, "3 eV": 26, "5 eV": 7.9}, "colour_CIELAB": {"L*": 81, "a*": -3, "b*": 2, "C*": 3}, "sunlight_absorbed_by_an_opaque_piece_percent": 37, "daylight_through_a_10_nm_film_percent": 15, "width_of_hyperbolic_range_eV": 0.18, "absorption_of_a_small_sphere_in_water_um2_per_um3": {"400 to 700 nm": 10, "700 to 1350 nm": 4.9}, "mean_interband_ε2_from_800_to_2500_nm": 32}, "structure": {"cell": {"a": 4.051, "c": 14.484}, "sites": [["Hf", "2a", 0, 0, 0], ["Cu", "4e", 0, 0, 0.2448], ["Al", "2b", 0, 0, 0.5], ["Al", "8g", 0, 0.5, 0.1429]], "relaxed_in": "r²SCAN", "starting_structure": "a calculated one, made by putting other elements into a structure from the Materials Project or the Crystallography Open Database and relaxing it with the learned potential PET-OMat"}, "ground_state": {"method": "r²SCAN", "program": "dft", "energy_above_hull_meV_per_atom": 24, "magnetic_order": "none"}, "notes_on_the_results": {"notes": ["The free electrons' plasma energy is 5.50 eV (6.2 across c and 3.9 along c). The plasmon is given for light polarised across c, where the crystal conducts best. That polarisation's ε₁ first rises through zero at 1.71 eV, but with an ε₂ of 20 that is too damped to count as a plasmon. The lowest zero that is sharp, or has little loss, is the plasmon at 16.83 eV.", "For light polarised across c, the ε₂ of the transitions between bands is already over 1 at 0.3 eV, the lowest energy that is looked at, so no onset is given. A clear window, in which it stays under 1 just above the plasmon, is looked for only where the plasmon lies under 5 eV.", "At 633 nm, by axis, ε is 4.0 + 21i across c and 4.2 + 40i along c. Depending on the polarisation, it reflects 52% across c and 63% along c, a contrast of 11 points.", "The absorption of a small sphere of it in water has no strong, clear peak between 0.5 and 5 eV, but rises to 55 μm² per μm³ by 5 eV. The sphere's plasmon needs ε₁ near −3.5 and a small ε₂.", "From 0.70 eV to 0.88 eV the crystal is hyperbolic: ε₁ is negative for one polarisation and positive for another, and in both larger in size than ε₂. The loss matters least at 0.76 eV, where ε is −58 + 33i across c and 37 + 28i along c. Its lower end is set by the positive ε₁, and just beyond it ε is 25 + 25i along c. Its upper end is set by the positive ε₁, and just beyond it ε is 47 + 48i along c."]}, "run_times": {"this_property": ["r²SCAN single point with independent-particle optics (8 atoms, 512 k-points, 83 bands, k·p interpolation between the k-points): 58 s on 4 vCPUs (AMD EPYC)."]}}